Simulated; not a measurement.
{"formula": "CoAl", "space_group": "Pm-3m", "property": "relaxed structure and ground state", "method": {"name": "r²SCAN+D3", "program": "dft", "in_general": "The crystal is relaxed with density functional theory in a plane-wave PAW code, using r²SCAN+D3, with spin. That is r²SCAN, a meta-GGA functional, with the D3(BJ) correction for dispersion forces. DFT starts from a learned potential's guess (PET-MAD or PET-OMat) where that lies near the starting structure, and from the starting structure too where the guess goes far. A few collinear magnetic orders are tried wherever a moment survives, and the relaxation keeps the starting symmetry unless such an order lowers it. All this is at 0 K, for perfectly ordered crystals, without zero-point energy, spin–orbit coupling or a Hubbard U. D3 adds an attraction between pairs of atoms, whose strength goes by their elements and their numbers of neighbours. It is used with Becke–Johnson damping and without its three-body term. D4 has one, but its pair terms differ too, since they depend on charges and have other fitted numbers. In the binding between layers, chains or molecules, that difference outweighed the triples in about half of 38 crystals that we compared. For some elements the pairs' strength can change abruptly with the number of neighbours, which put steps of up to 75 meV per atom in the energies of their measured crystals as we scaled the cells. Such steps turned up with Cr, Mn, Fe, Co, Ni, Ge, Mo, Tc, Ru, Pd, In, Sn, W, Re, Tl and Pb, though seldom with some of them.", "caveats": ["In our tests, without D3, r²SCAN made most magnetic metals' net moments too large, a few by over half. A weak moment can be several times too large, and even a large one may not be real.", "r²SCAN puts the magnetic metals Cr, Fe and Co too low in energy beside many of their compounds, so one that has been made can seem unstable, most of all where that element is among its competing phases. In our tests, the formation energies of CoSb, Co₂P, Zr₂Co, HfCo₂, FeGe, FeSi and Cr₃Si lay about 0.1 to 0.2 eV per atom above measured ones, but those of Pt's alloys with Cr or Fe (CrPt₃, FePt, FePt₃ and Fe₃Pt) lay about as far below."]}, "notes": ["r²SCAN puts the magnetic metals Cr, Fe and Co too low in energy beside many of their compounds, so one that has been made can seem unstable, most of all where that element is among its competing phases. In our tests, the formation energies of CoSb, Co₂P, Zr₂Co, HfCo₂, FeGe, FeSi and Cr₃Si lay about 0.1 to 0.2 eV per atom above measured ones, but those of Pt's alloys with Cr or Fe (CrPt₃, FePt, FePt₃ and Fe₃Pt) lay about as far below.", "In our tests, without D3, r²SCAN made most magnetic metals' net moments too large, a few by over half. A weak moment can be several times too large, and even a large one may not be real.", "The dispersion term of r²SCAN+D3 can change abruptly with an atom's number of neighbours. As we scaled measured crystals' cells, this put steps of up to 15 meV per atom in the energies of some with Co. We didn't check this crystal or its elements' references for such a step. One could make its cell and energy wrong."], "caution": "Some of these results are doubtful; see the notes after them.", "values": {"volume_Å3_per_atom": 11.19, "density_g_per_cm3": 6.38, "formation_energy_eV_per_atom": -0.565, "band_gap_eV": 0.0, "magnetic_order": "antiferromagnetic", "net_spin_moment_μB_per_formula_unit": 0.0, "largest_atomic_spin_moment_μB": 0.54}, "structure": {"cell": {"a": 2.818}, "sites": [["Co", "1a", 0, 0, 0], ["Al", "1b", 0.5, 0.5, 0.5]], "relaxed_in": "r²SCAN+D3", "starting_structure": "a calculated one from the Open Quantum Materials Database", "before_relaxation": {"space_group": "Pm-3m", "cell": {"a": 2.82}, "sites": [["Co", "1a", 0, 0, 0], ["Al", "1b", 0.5, 0.5, 0.5]]}}, "notes_on_the_results": {"notes": ["Relaxed CoAl: space group Pm-3m, 2 atoms in the primitive cell, 11.19 Å³ per atom, 6.38 g/cm³", "Neighbours: Co has 8 Al at 2.44 Å and 6 Co at 2.82 Å. Al has 8 Co at 2.44 Å and 6 Al at 2.82 Å.", "Formation energy: −0.565 eV per atom, from ferromagnetic fcc Co (space group Fm-3m; r²SCAN+D3 puts this form 24 meV per atom lower than hcp Co) and fcc Al (space group Fm-3m).", "Magnetism: antiferromagnetic, with no net moment. Spins are opposed in 2/3 of the Co–Co pairs at 2.82 Å and in 2/3 at 3.99 Å. The spins form alternating (110) layers, 2.0 Å apart. The moments within atomic spheres, whose radii are about 0.4 of each atom's shortest bond and so grow with it, are Co ±0.54 μB.", "This is the lowest state found from six collinear starts. On the structure relaxed from parallel spins, rougher runs with fewer k-points give the states these energies in meV per Co, by the share of Co–Co pairs that are opposed: 1/3 at 2.81 Å (0.4 μB on Co), −12.0; this order (2/3 at 2.81 Å), −11.4; half at 2.81 Å (0.4 μB on Co), −8.1; parallel (0.1 μB on Co), 0. With each relaxed and with the full k-points, this state lies 17.1 meV per Co below parallel spins. The order that is lowest in the list has no final run to set against this one, so the pattern of the opposed spins is in doubt. The list leaves out the state without moments, which lies at +0.7.", "This order strains the crystal by up to 1.6%, which is averaged out in the structure above.", "Band gap (r²SCAN+D3): none, so it is a metal. Its electrons could fill whole bands, but these overlap the next by at least 1.50 eV. The density of states at the Fermi level, averaged over about 0.1 eV, is 0.18 per eV per atom."], "on_the_method": {"caveats": ["The order that is lowest in the list has no final run to set against this one, so the pattern of the opposed spins is in doubt."]}}, "run_times": {"this_calculation": ["r²SCAN+D3 single point, 10 runs: from 4 s (2 atoms, 500 k-points, spin-polarised) to 8 s (4 atoms, 1,728 k-points, spin-polarised, light settings) on 4 vCPUs (AMD EPYC), summing to 58 s.", "r²SCAN+D3 single point (8 atoms, 864 k-points, spin-polarised, light settings): 6 s on 16 vCPUs (Intel Xeon).", "r²SCAN+D3 relaxation, 4 runs (spin-polarised): from 8 s (4 atoms, 882 k-points, 5 steps) to 16 s (2 atoms, 9,826 k-points, 4 steps) on 4 vCPUs (AMD EPYC), summing to 46 s.", "r²SCAN+D3 relaxation (4 atoms, 5,488 k-points, spin-polarised, 5 steps): 17 s on 16 vCPUs (Intel Xeon).", "r²SCAN+D3 single point with band energies (4 atoms, 5,488 k-points, bands at 425 k-points, spin-polarised): 10 s on 16 vCPUs (Intel Xeon).", "s-dftd3, D3 dispersion energies at several volumes (2 atoms): 1 s on 4 vCPUs (AMD EPYC).", "Together these used 16 vCPU-minutes."]}}